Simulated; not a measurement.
{"material": "amorphous Ge₀.₉Zn₀.₁O₁.₉ on GaN", "family": "amorphous insulators on GaN and silicon carbide", "design": {"channel": "GaN", "host": "Ge", "guest": "Zn", "share": 0.1, "nitrogen": 0}, "what": "one periodic stack of amorphous Ge₀.₉Zn₀.₁O₁.₉ and GaN(0001), with two interfaces", "formula": "Ga120Zn4Ge37H18N120O87", "method": "Quenched from the melt with the learned potential PET-MAD, and partly relaxed in r²SCAN with the channel's inner planes held. The barriers use this stack's line-up, HSE06 edges for the channel, and dielectric-dependent PBE0 edges for the vibrating glass. The channel is two mirrored halves, whose backs are capped with hydrogen and face each other across a gap.", "check_against_measurements": {"summary": "Barriers for holes were compared with 18 photoemission values from three groups, mostly of simple oxides on GaN. A change of insulator within one group's values was 0.63 eV off, against 1.03 eV for predicting no change, but among the metal oxides alone it was hardly better than predicting no change. Barriers for electrons failed the same check (1.6 eV off, no better than no change), and oxynitrides, the interface's own dipole and the other properties are unchecked.", "properties": {"barrier for holes": {"bar": "missed, with an error in a change of 0.63 eV, where 0.5 was allowed and predicting no change gives 1.03", "least_change_taken_as_resolved": "0.65 eV"}}, "failed": {"barrier for electrons": "an error in a change of 1.63 eV, against a bar of 0.50 and 1.60 for predicting no change"}}, "known_limit": "Against 12 measured cases on GaN and SiC, ten of this method's conduction edges were within about 0.8 eV, as often high as low. MgO's was about 3 eV too low, and that of an oxide of Al and Ti 1.5 eV too high. So a change in the barrier for electrons between insulators was no better than predicting none.", "caveats": ["By our own rule, a cell is partly crystallised if its cations' strongest Bragg peak is over half a perfect crystal's. Glassy ones have 0.15 to 0.4 of it, and some lie between.", "The hybrid's gaps of these glasses can miss those of real films by about 2 eV either way. Silica's is 9.9 eV against a measured 8.9 (Afanas'ev and Stesmans, 2000), and MgO's barriers on GaN are 2.3 eV for holes and 0.1 for electrons, against a measured 1.2 and 2.8 (Supardan and colleagues, 2019)."], "quench_ps": 14.1, "partly_crystallised": false, "strongest_bragg_peak_of_the_cations": 0.156, "barriers_ev": {"electrons": 0.998, "holes": 2.008}, "r2scan_gap_at_one_k_point_ev": 2.206, "largest_force_left_ev_angstrom": 0.139, "structure_from_learned_potential": {"lattice_angstrom": [[9.567, 5.524, 0.0], [-9.567, 5.524, 0.0], [0.0, 0.0, 49.418]], "sites_fractional": [["Ga", 0.9989, 0.501, 0.5679], ["Ga", 0.1665, 0.836, 0.5674], ["Ga", 0.0058, 0.007, 0.5667], ["Ga", 0.1702, 0.3361, 0.5678], ["Ga", 0.335, 0.6687, 0.5669], ["Ga", 0.3335, 0.1702, 0.5684], ["Ga", 0.5014, 0.5042, 0.5671], ["Ga", 0.6754, 0.8349, 0.5689], ["Ga", 0.5033, 0.0027, 0.5677], ["Ga", 0.6668, 0.3355, 0.5657], ["Ga", 0.83, 0.6632, 0.5669], ["Ga", 0.8378, 0.1698, 0.573], ["N", 0.1665, 0.6687, 0.5553], ["N", 0.3336, 0.0011, 0.5549], ["N", 0.1727, 0.1738, 0.5533], ["N", 0.3348, 0.5039, 0.5536], ["N", 0.5058, 0.8356, 0.5561], ["N", 0.5014, 0.3374, 0.5544], ["N", 0.6684, 0.6683, 0.554], ["N", 0.8377, 0.0075, 0.5558], ["N", 0.6733, 0.1699, 0.5555], ["N", 0.8343, 0.5005, 0.5541], ["N", 0.9973, 0.8322, 0.5551], ["N", 1.0, 0.3347, 0.5564], ["Ga", 0.1665, 0.6667, 0.5154], ["Ga", 0.3335, 0.0006, 0.5155], ["Ga", 0.1681, 0.1682, 0.5148], ["Ga", 0.3332, 0.4999, 0.515], ["Ga", 0.5013, 0.8336, 0.5159], ["Ga", 0.4996, 0.3338, 0.5152], ["Ga", 0.6666, 0.6669, 0.515], ["Ga", 0.8339, 0.002, 0.5161], ["Ga", 0.6689, 0.1669, 0.5159], ["Ga", 0.8336, 0.5002, 0.5148], ["Ga", 0.9995, 0.8332, 0.5154], ["Ga", 0.9993, 0.3323, 0.5163], ["N", 0.0, 0.5, 0.5023], ["N", 0.1667, 0.8333, 0.5023], ["N", 0.0, 0.0, 0.5023], ["N", 0.1667, 0.3333, 0.5023], ["N", 0.3333, 0.6667, 0.5023], ["N", 0.3333, 0.1667, 0.5023], ["N", 0.5, 0.5, 0.5023], ["N", 0.6667, 0.8333, 0.5023], ["N", 0.5, 0.0, 0.5023], ["N", 0.6667, 0.3333, 0.5023], ["N", 0.8333, 0.6667, 0.5023], ["N", 0.8333, 0.1667, 0.5023], ["Ga", 0.0, 0.5, 0.4627], ["Ga", 0.1667, 0.8333, 0.4627], ["Ga", 0.0, 0.0, 0.4627], ["Ga", 0.1667, 0.3333, 0.4627], ["Ga", 0.3333, 0.6667, 0.4627], ["Ga", 0.3333, 0.1667, 0.4627], ["Ga", 0.5, 0.5, 0.4627], ["Ga", 0.6667, 0.8333, 0.4627], ["Ga", 0.5, 0.0, 0.4627], ["Ga", 0.6667, 0.3333, 0.4627], ["Ga", 0.8333, 0.6667, 0.4627], ["Ga", 0.8333, 0.1667, 0.4627], ["N", 0.1667, 0.6667, 0.4497], ["N", 0.3333, 1.0, 0.4497], ["N", 0.1667, 0.1667, 0.4497], ["N", 0.3333, 0.5, 0.4497], ["N", 0.5, 0.8333, 0.4497], ["N", 0.5, 0.3333, 0.4497], ["N", 0.6667, 0.6667, 0.4497], ["N", 0.8333, 1.0, 0.4497], ["N", 0.6667, 0.1667, 0.4497], ["N", 0.8333, 0.5, 0.4497], ["N", 0.0, 0.8333, 0.4497], ["N", 1.0, 0.3333, 0.4497], ["Ga", 0.1667, 0.6667, 0.4101], ["Ga", 0.3333, 1.0, 0.4101], ["Ga", 0.1667, 0.1667, 0.4101], ["Ga", 0.3333, 0.5, 0.4101], ["Ga", 0.5, 0.8333, 0.4101], ["Ga", 0.5, 0.3333, 0.4101], ["Ga", 0.6667, 0.6667, 0.4101], ["Ga", 0.8333, 1.0, 0.4101], ["Ga", 0.6667, 0.1667, 0.4101], ["Ga", 0.8333, 0.5, 0.4101], ["Ga", 0.0, 0.8333, 0.4101], ["Ga", 1.0, 0.3333, 0.4101], ["N", 0.0, 0.5, 0.3971], ["N", 0.1667, 0.8333, 0.3971], ["N", 0.0, 0.0, 0.3971], ["N", 0.1667, 0.3333, 0.3971], ["N", 0.3333, 0.6667, 0.3971], ["N", 0.3333, 0.1667, 0.3971], ["N", 0.5, 0.5, 0.3971], ["N", 0.6667, 0.8333, 0.3971], ["N", 0.5, 0.0, 0.3971], ["N", 0.6667, 0.3333, 0.3971], ["N", 0.8333, 0.6667, 0.3971], ["N", 0.8333, 0.1667, 0.3971], ["Ga", 0.0, 0.5, 0.3575], ["Ga", 0.1667, 0.8333, 0.3575], ["Ga", 0.0, 0.0, 0.3575], ["Ga", 0.1667, 0.3333, 0.3575], ["Ga", 0.3333, 0.6667, 0.3575], ["Ga", 0.3333, 0.1667, 0.3575], ["Ga", 0.5, 0.5, 0.3575], ["Ga", 0.6667, 0.8333, 0.3575], ["Ga", 0.5, 0.0, 0.3575], ["Ga", 0.6667, 0.3333, 0.3575], ["Ga", 0.8333, 0.6667, 0.3575], ["Ga", 0.8333, 0.1667, 0.3575], ["N", 0.1667, 0.6667, 0.3446], ["N", 0.3333, 1.0, 0.3446], ["N", 0.1667, 0.1667, 0.3446], ["N", 0.3333, 0.5, 0.3446], ["N", 0.5, 0.8333, 0.3446], ["N", 0.5, 0.3333, 0.3446], ["N", 0.6667, 0.6667, 0.3446], ["N", 0.8333, 1.0, 0.3446], ["N", 0.6667, 0.1667, 0.3446], ["N", 0.8333, 0.5, 0.3446], ["N", 0.0, 0.8333, 0.3446], ["N", 1.0, 0.3333, 0.3446], ["H", 0.3333, 1.0, 0.3239], ["H", 0.1667, 0.1667, 0.3239], ["H", 0.3333, 0.5, 0.3239], ["H", 0.5, 0.8333, 0.3239], ["H", 0.6667, 0.6667, 0.3239], ["H", 0.6667, 0.1667, 0.3239], ["H", 0.8333, 0.5, 0.3239], ["H", 0.0, 0.8333, 0.3239], ["H", 1.0, 0.3333, 0.3239], ["Ga", 0.0041, 0.5004, 0.9988], ["Ga", 0.1656, 0.8305, 0.0013], ["Ga", 0.0001, 0.0, 0.0018], ["Ga", 0.1617, 0.3267, 0.9986], ["Ga", 0.3302, 0.6622, 0.9997], ["Ga", 0.3348, 0.1627, 0.9987], ["Ga", 0.5057, 0.4978, 0.9984], ["Ga", 0.6671, 0.833, 0.0005], ["Ga", 0.5004, 0.9946, 0.002], ["Ga", 0.6645, 0.3255, 0.0014], ["Ga", 0.8326, 0.6655, 0.0018], ["Ga", 0.8377, 0.1693, 0.9997], ["N", 0.1678, 0.6641, 0.013], ["N", 0.3336, 0.996, 0.0133], ["N", 0.171, 0.1656, 0.0128], ["N", 0.3354, 0.4972, 0.0105], ["N", 0.4959, 0.8266, 0.0132], ["N", 0.4987, 0.3304, 0.0131], ["N", 0.6665, 0.6659, 0.0132], ["N", 0.8319, 0.9995, 0.0133], ["N", 0.6663, 0.1595, 0.0141], ["N", 0.8344, 0.4972, 0.0117], ["N", 0.9988, 0.8301, 0.0144], ["N", 0.0023, 0.3367, 0.0138], ["Ga", 0.1667, 0.6659, 0.0525], ["Ga", 0.3333, 0.0001, 0.0526], ["Ga", 0.168, 0.1673, 0.0521], ["Ga", 0.3336, 0.4991, 0.0513], ["Ga", 0.4992, 0.8322, 0.0528], ["Ga", 0.4992, 0.3328, 0.0522], ["Ga", 0.6662, 0.6663, 0.0525], ["Ga", 0.8331, 0.0005, 0.0525], ["Ga", 0.6673, 0.1656, 0.0529], ["Ga", 0.8342, 0.4994, 0.0521], ["Ga", 0.9999, 0.8331, 0.0532], ["Ga", 0.0005, 0.3339, 0.0524], ["N", 0.0, 0.5, 0.0655], ["N", 0.1667, 0.8333, 0.0655], ["N", 0.0, 0.0, 0.0655], ["N", 0.1667, 0.3333, 0.0655], ["N", 0.3333, 0.6667, 0.0655], ["N", 0.3333, 0.1667, 0.0655], ["N", 0.5, 0.5, 0.0655], ["N", 0.6667, 0.8333, 0.0655], ["N", 0.5, 0.0, 0.0655], ["N", 0.6667, 0.3333, 0.0655], ["N", 0.8333, 0.6667, 0.0655], ["N", 0.8333, 0.1667, 0.0655], ["Ga", 0.0, 0.5, 0.1051], ["Ga", 0.1667, 0.8333, 0.1051], ["Ga", 0.0, 0.0, 0.1051], ["Ga", 0.1667, 0.3333, 0.1051], ["Ga", 0.3333, 0.6667, 0.1051], ["Ga", 0.3333, 0.1667, 0.1051], ["Ga", 0.5, 0.5, 0.1051], ["Ga", 0.6667, 0.8333, 0.1051], ["Ga", 0.5, 0.0, 0.1051], ["Ga", 0.6667, 0.3333, 0.1051], ["Ga", 0.8333, 0.6667, 0.1051], ["Ga", 0.8333, 0.1667, 0.1051], ["N", 0.1667, 0.6667, 0.1181], ["N", 0.3333, 1.0, 0.1181], ["N", 0.1667, 0.1667, 0.1181], ["N", 0.3333, 0.5, 0.1181], ["N", 0.5, 0.8333, 0.1181], ["N", 0.5, 0.3333, 0.1181], ["N", 0.6667, 0.6667, 0.1181], ["N", 0.8333, 1.0, 0.1181], ["N", 0.6667, 0.1667, 0.1181], ["N", 0.8333, 0.5, 0.1181], ["N", 0.0, 0.8333, 0.1181], ["N", 1.0, 0.3333, 0.1181], ["Ga", 0.1667, 0.6667, 0.1577], ["Ga", 0.3333, 1.0, 0.1577], ["Ga", 0.1667, 0.1667, 0.1577], ["Ga", 0.3333, 0.5, 0.1577], ["Ga", 0.5, 0.8333, 0.1577], ["Ga", 0.5, 0.3333, 0.1577], ["Ga", 0.6667, 0.6667, 0.1577], ["Ga", 0.8333, 1.0, 0.1577], ["Ga", 0.6667, 0.1667, 0.1577], ["Ga", 0.8333, 0.5, 0.1577], ["Ga", 0.0, 0.8333, 0.1577], ["Ga", 1.0, 0.3333, 0.1577], ["N", 0.0, 0.5, 0.1706], ["N", 0.1667, 0.8333, 0.1706], ["N", 0.0, 0.0, 0.1706], ["N", 0.1667, 0.3333, 0.1706], ["N", 0.3333, 0.6667, 0.1706], ["N", 0.3333, 0.1667, 0.1706], ["N", 0.5, 0.5, 0.1706], ["N", 0.6667, 0.8333, 0.1706], ["N", 0.5, 0.0, 0.1706], ["N", 0.6667, 0.3333, 0.1706], ["N", 0.8333, 0.6667, 0.1706], ["N", 0.8333, 0.1667, 0.1706], ["Ga", 0.0, 0.5, 0.2102], ["Ga", 0.1667, 0.8333, 0.2102], ["Ga", 0.0, 0.0, 0.2102], ["Ga", 0.1667, 0.3333, 0.2102], ["Ga", 0.3333, 0.6667, 0.2102], ["Ga", 0.3333, 0.1667, 0.2102], ["Ga", 0.5, 0.5, 0.2102], ["Ga", 0.6667, 0.8333, 0.2102], ["Ga", 0.5, 0.0, 0.2102], ["Ga", 0.6667, 0.3333, 0.2102], ["Ga", 0.8333, 0.6667, 0.2102], ["Ga", 0.8333, 0.1667, 0.2102], ["N", 0.1667, 0.6667, 0.2232], ["N", 0.3333, 1.0, 0.2232], ["N", 0.1667, 0.1667, 0.2232], ["N", 0.3333, 0.5, 0.2232], ["N", 0.5, 0.8333, 0.2232], ["N", 0.5, 0.3333, 0.2232], ["N", 0.6667, 0.6667, 0.2232], ["N", 0.8333, 1.0, 0.2232], ["N", 0.6667, 0.1667, 0.2232], ["N", 0.8333, 0.5, 0.2232], ["N", 0.0, 0.8333, 0.2232], ["N", 1.0, 0.3333, 0.2232], ["H", 0.3333, 1.0, 0.2438], ["H", 0.1667, 0.1667, 0.2438], ["H", 0.3333, 0.5, 0.2438], ["H", 0.5, 0.8333, 0.2438], ["H", 0.6667, 0.6667, 0.2438], ["H", 0.6667, 0.1667, 0.2438], ["H", 0.8333, 0.5, 0.2438], ["H", 0.0, 0.8333, 0.2438], ["H", 1.0, 0.3333, 0.2438], ["Ge", 0.1053, 0.9407, 0.6222], ["O", 0.3349, 0.5136, 0.6511], ["Zn", 0.221, 0.0424, 0.7874], ["O", 0.4981, 0.6463, 0.7381], ["O", 0.6689, 0.3363, 0.6046], ["O", 0.9063, 0.7212, 0.6933], ["O", 0.309, 0.2381, 0.7843], ["O", 0.206, 0.2552, 0.8773], ["O", 0.6068, 0.1255, 0.8392], ["O", 0.0701, 0.2623, 0.7968], ["O", 0.0329, 0.8824, 0.7891], ["O", 0.1493, 0.6159, 0.661], ["Ge", 0.939, 0.8855, 0.7068], ["O", 0.889, 0.6604, 0.8827], ["O", 0.516, 0.1456, 0.6518], ["Ge", 0.9996, 0.3253, 0.9455], ["Ge", 0.4154, 0.9236, 0.7783], ["Ge", 0.556, 0.6823, 0.8956], ["O", 0.8629, 0.1731, 0.6104], ["Ge", 0.6851, 0.5686, 0.9411], ["O", 0.7716, 0.1039, 0.6696], ["O", 0.843, 0.7325, 0.8336], ["O", 0.5413, 0.495, 0.962], ["O", 0.2248, 0.8994, 0.6961], ["O", 0.0598, 0.0322, 0.6886], ["Ge", 0.1763, 0.6044, 0.9339], ["O", 0.231, 0.0171, 0.6473], ["Ge", 0.7794, 0.7511, 0.6249], ["O", 0.3004, 0.75, 0.7869], ["O", 0.8825, 0.3044, 0.9177], ["O", 0.0423, 0.5039, 0.7993], ["O", 0.6543, 0.2634, 0.6999], ["Ge", 0.2222, 0.0466, 0.6814], ["Ge", 0.2257, 0.278, 0.809], ["O", 0.4986, 0.9801, 0.9614], ["O", 0.3528, 0.9752, 0.7497], ["Ge", 0.7254, 0.5894, 0.6743], ["O", 0.86, 0.0057, 0.7645], ["O", 0.352, 0.1318, 0.9623], ["O", 0.4244, 0.5082, 0.8911], ["Ge", 0.9541, 0.3222, 0.8028], ["O", 0.7669, 0.8463, 0.7132], ["O", 0.5165, 0.9719, 0.7007], ["O", 0.8618, 0.5849, 0.6531], ["Ge", 0.2116, 0.1189, 0.8597], ["O", 0.074, 0.6699, 0.8476], ["O", 0.206, 0.514, 0.7553], ["Ge", 0.3239, 0.5906, 0.7282], ["O", 0.3583, 0.8624, 0.8579], ["O", 0.2303, 0.5531, 0.8639], ["O", 0.8118, 0.2356, 0.781], ["Ge", 0.4244, 0.0257, 0.8413], ["O", 0.1314, 0.3066, 0.9629], ["Ge", 0.893, 0.618, 0.8482], ["O", 0.6287, 0.8142, 0.9641], ["O", 0.8357, 0.6838, 0.9628], ["Ge", 0.3389, 0.5054, 0.616], ["O", 0.3782, 0.1849, 0.6045], ["Ge", 0.2919, 0.4346, 0.8665], ["Ge", 0.772, 0.8328, 0.8485], ["Ge", 0.9722, 0.8419, 0.8877], ["O", 0.3815, 0.1457, 0.8552], ["O", 0.0363, 0.9018, 0.7356], ["O", 0.3123, 0.6479, 0.6047], ["O", 0.7759, 0.1353, 0.7275], ["Ge", 0.6683, 0.6811, 0.7297], ["O", 0.7834, 0.4586, 0.8318], ["Ge", 0.5059, 0.148, 0.9503], ["O", 0.8514, 0.198, 0.9641], ["O", 0.3754, 0.0065, 0.8055], ["O", 0.1549, 0.8265, 0.6059], ["O", 0.5628, 0.1689, 0.9171], ["Ge", 0.7608, 0.0827, 0.7614], ["O", 0.5004, 0.7916, 0.9124], ["Ge", 0.7476, 0.2946, 0.8461], ["O", 0.1281, 0.8001, 0.965], ["Zn", 0.1631, 0.6656, 0.6218], ["O", 0.6827, 0.6826, 0.9168], ["O", 0.8119, 0.3431, 0.6469], ["O", 0.9798, 0.5186, 0.6057], ["Zn", 0.9158, 0.9688, 0.7977], ["O", 0.1944, 0.3555, 0.6042], ["O", 0.0863, 0.0467, 0.6], ["Ge", 0.1454, 0.6117, 0.7732], ["O", 0.0371, 0.508, 0.9603], ["Ge", 0.6857, 0.1213, 0.698], ["O", 0.6023, 0.7372, 0.8624], ["O", 0.0373, 0.6649, 0.7569], ["Ge", 0.5358, 0.266, 0.6768], ["O", 0.1316, 0.9469, 0.871], ["O", 0.3247, 0.4149, 0.8319], ["O", 0.2379, 0.4732, 0.7019], ["Ge", 0.7352, 0.3173, 0.913], ["O", 0.5224, 0.0269, 0.6042], ["O", 0.7764, 0.6826, 0.757], ["Ge", 0.1826, 0.475, 0.6686], ["O", 0.0436, 0.3129, 0.6593], ["O", 0.6482, 0.2862, 0.9657], ["Ge", 0.8747, 0.2278, 0.6438], ["Ge", 0.9624, 0.7724, 0.7605], ["O", 0.8953, 0.2854, 0.8365], ["O", 0.5958, 0.423, 0.6604], ["Ge", 0.5139, 0.1674, 0.6172], ["Ge", 0.2125, 0.7005, 0.8694], ["O", 0.8669, 0.9106, 0.8788], ["O", 0.7361, 0.3437, 0.8785], ["O", 0.6413, 0.5501, 0.7065], ["O", 0.9477, 0.8495, 0.6395], ["O", 0.1447, 0.4468, 0.9214], ["Zn", 0.0389, 0.6834, 0.6767], ["O", 0.7881, 0.9479, 0.8244], ["O", 0.3278, 0.6935, 0.9584], ["O", 0.7967, 0.621, 0.6047], ["O", 0.7464, 0.471, 0.9256], ["O", 0.6831, 0.6962, 0.6548], ["Ge", 0.3584, 0.9071, 0.7172], ["Ge", 0.5022, 0.8279, 0.9468], ["O", 0.584, 0.9633, 0.7719], ["O", 0.4984, 0.5373, 0.6036], ["O", 0.2963, 0.7312, 0.7224], ["O", 0.1968, 0.7159, 0.9061], ["O", 0.9916, 0.9774, 0.9657], ["Ge", 0.8215, 0.4718, 0.6241], ["Ge", 0.0044, 0.8404, 0.9531], ["O", 0.7363, 0.8461, 0.6038], ["O", 0.0357, 0.8696, 0.9197], ["O", 0.1435, 0.1124, 0.8272], ["O", 0.3687, 0.1988, 0.6923]]}, "structure_after_r2scan": {"lattice_angstrom": [[9.567, 5.524, 0.0], [-9.567, 5.524, 0.0], [0.0, 0.0, 49.418]], "sites_fractional": [["Ga", 0.9979, 0.5001, 0.5676], ["Ga", 0.166, 0.8354, 0.5672], ["Ga", 0.0053, 0.0061, 0.5664], ["Ga", 0.1695, 0.3352, 0.5674], ["Ga", 0.3343, 0.6681, 0.5666], ["Ga", 0.3331, 0.1693, 0.568], ["Ga", 0.5008, 0.5036, 0.567], ["Ga", 0.6747, 0.834, 0.5685], ["Ga", 0.5029, 0.002, 0.5674], ["Ga", 0.666, 0.3345, 0.5655], ["Ga", 0.8291, 0.6623, 0.5667], ["Ga", 0.8374, 0.1689, 0.5726], ["N", 0.1657, 0.668, 0.5552], ["N", 0.3332, 0.0001, 0.5548], ["N", 0.1721, 0.1729, 0.5532], ["N", 0.3344, 0.5034, 0.5535], ["N", 0.5053, 0.8349, 0.556], ["N", 0.5012, 0.337, 0.5543], ["N", 0.6678, 0.6674, 0.5538], ["N", 0.8372, 0.0065, 0.5557], ["N", 0.673, 0.1694, 0.5553], ["N", 0.8333, 0.4996, 0.554], ["N", 0.9968, 0.8313, 0.5551], ["N", 0.9995, 0.3341, 0.5562], ["Ga", 0.1665, 0.6667, 0.5153], ["Ga", 0.3335, 0.0006, 0.5154], ["Ga", 0.1682, 0.1683, 0.5147], ["Ga", 0.3332, 0.4999, 0.5148], ["Ga", 0.5013, 0.8336, 0.5158], ["Ga", 0.4995, 0.3339, 0.5151], ["Ga", 0.6665, 0.6668, 0.5149], ["Ga", 0.8339, 0.002, 0.516], ["Ga", 0.6689, 0.1669, 0.5157], ["Ga", 0.8335, 0.5001, 0.5147], ["Ga", 0.9994, 0.8331, 0.5153], ["Ga", 0.9992, 0.3323, 0.5162], ["N", 0.0, 0.5, 0.5023], ["N", 0.1667, 0.8333, 0.5023], ["N", 0.0, 0.0, 0.5023], ["N", 0.1667, 0.3333, 0.5023], ["N", 0.3333, 0.6667, 0.5023], ["N", 0.3333, 0.1667, 0.5023], ["N", 0.5, 0.5, 0.5023], ["N", 0.6667, 0.8333, 0.5023], ["N", 0.5, 0.0, 0.5023], ["N", 0.6667, 0.3333, 0.5023], ["N", 0.8333, 0.6667, 0.5023], ["N", 0.8333, 0.1667, 0.5023], ["Ga", 0.0, 0.5, 0.4627], ["Ga", 0.1667, 0.8333, 0.4627], ["Ga", 0.0, 0.0, 0.4627], ["Ga", 0.1667, 0.3333, 0.4627], ["Ga", 0.3333, 0.6667, 0.4627], ["Ga", 0.3333, 0.1667, 0.4627], ["Ga", 0.5, 0.5, 0.4627], ["Ga", 0.6667, 0.8333, 0.4627], ["Ga", 0.5, 0.0, 0.4627], ["Ga", 0.6667, 0.3333, 0.4627], ["Ga", 0.8333, 0.6667, 0.4627], ["Ga", 0.8333, 0.1667, 0.4627], ["N", 0.1667, 0.6667, 0.4497], ["N", 0.3333, 1.0, 0.4497], ["N", 0.1667, 0.1667, 0.4497], ["N", 0.3333, 0.5, 0.4497], ["N", 0.5, 0.8333, 0.4497], ["N", 0.5, 0.3333, 0.4497], ["N", 0.6667, 0.6667, 0.4497], ["N", 0.8333, 1.0, 0.4497], ["N", 0.6667, 0.1667, 0.4497], ["N", 0.8333, 0.5, 0.4497], ["N", 0.0, 0.8333, 0.4497], ["N", 1.0, 0.3333, 0.4497], ["Ga", 0.1667, 0.6667, 0.4101], ["Ga", 0.3333, 1.0, 0.4101], ["Ga", 0.1667, 0.1667, 0.4101], ["Ga", 0.3333, 0.5, 0.4101], ["Ga", 0.5, 0.8333, 0.4101], ["Ga", 0.5, 0.3333, 0.4101], ["Ga", 0.6667, 0.6667, 0.4101], ["Ga", 0.8333, 1.0, 0.4101], ["Ga", 0.6667, 0.1667, 0.4101], ["Ga", 0.8333, 0.5, 0.4101], ["Ga", 0.0, 0.8333, 0.4101], ["Ga", 1.0, 0.3333, 0.4101], ["N", 0.0, 0.5, 0.3971], ["N", 0.1667, 0.8333, 0.3971], ["N", 0.0, 0.0, 0.3971], ["N", 0.1667, 0.3333, 0.3971], ["N", 0.3333, 0.6667, 0.3971], ["N", 0.3333, 0.1667, 0.3971], ["N", 0.5, 0.5, 0.3971], ["N", 0.6667, 0.8333, 0.3971], ["N", 0.5, 0.0, 0.3971], ["N", 0.6667, 0.3333, 0.3971], ["N", 0.8333, 0.6667, 0.3971], ["N", 0.8333, 0.1667, 0.3971], ["Ga", 0.0, 0.5, 0.3575], ["Ga", 0.1667, 0.8333, 0.3575], ["Ga", 0.0, 0.0, 0.3575], ["Ga", 0.1667, 0.3333, 0.3575], ["Ga", 0.3333, 0.6667, 0.3575], ["Ga", 0.3333, 0.1667, 0.3575], ["Ga", 0.5, 0.5, 0.3575], ["Ga", 0.6667, 0.8333, 0.3575], ["Ga", 0.5, 0.0, 0.3575], ["Ga", 0.6667, 0.3333, 0.3575], ["Ga", 0.8333, 0.6667, 0.3575], ["Ga", 0.8333, 0.1667, 0.3575], ["N", 0.1667, 0.6667, 0.3446], ["N", 0.3333, 1.0, 0.3446], ["N", 0.1667, 0.1667, 0.3446], ["N", 0.3333, 0.5, 0.3446], ["N", 0.5, 0.8333, 0.3446], ["N", 0.5, 0.3333, 0.3446], ["N", 0.6667, 0.6667, 0.3446], ["N", 0.8333, 1.0, 0.3446], ["N", 0.6667, 0.1667, 0.3446], ["N", 0.8333, 0.5, 0.3446], ["N", 0.0, 0.8333, 0.3446], ["N", 1.0, 0.3333, 0.3446], ["H", 0.3333, 1.0, 0.3239], ["H", 0.1667, 0.1667, 0.3239], ["H", 0.3333, 0.5, 0.3239], ["H", 0.5, 0.8333, 0.3239], ["H", 0.6667, 0.6667, 0.3239], ["H", 0.6667, 0.1667, 0.3239], ["H", 0.8333, 0.5, 0.3239], ["H", 0.0, 0.8333, 0.3239], ["H", 1.0, 0.3333, 0.3239], ["Ga", 0.0029, 0.5005, 0.9988], ["Ga", 0.165, 0.8311, 0.0009], ["Ga", 0.9989, 0.0011, 0.0017], ["Ga", 0.1606, 0.3271, 0.9981], ["Ga", 0.3294, 0.6628, 0.9998], ["Ga", 0.3335, 0.1631, 0.9987], ["Ga", 0.5045, 0.498, 0.9984], ["Ga", 0.6662, 0.8334, 0.0004], ["Ga", 0.4998, 0.9956, 0.002], ["Ga", 0.6636, 0.326, 0.0011], ["Ga", 0.8316, 0.6662, 0.0016], ["Ga", 0.837, 0.1699, 0.9994], ["N", 0.1669, 0.6647, 0.0129], ["N", 0.3328, 0.9964, 0.0131], ["N", 0.1699, 0.1664, 0.0126], ["N", 0.3341, 0.4975, 0.0103], ["N", 0.4953, 0.8276, 0.0131], ["N", 0.498, 0.3306, 0.013], ["N", 0.6658, 0.6663, 0.0131], ["N", 0.8309, 0.0002, 0.0131], ["N", 0.666, 0.1604, 0.0139], ["N", 0.8333, 0.4978, 0.0116], ["N", 0.9982, 0.8309, 0.0142], ["N", 0.0018, 0.337, 0.0136], ["Ga", 0.1666, 0.6659, 0.0525], ["Ga", 0.3333, 0.0001, 0.0526], ["Ga", 0.168, 0.1674, 0.0521], ["Ga", 0.3335, 0.4991, 0.0513], ["Ga", 0.4992, 0.8324, 0.0528], ["Ga", 0.4991, 0.3328, 0.0522], ["Ga", 0.6661, 0.6664, 0.0525], ["Ga", 0.8329, 0.0005, 0.0525], ["Ga", 0.6672, 0.1657, 0.0529], ["Ga", 0.8341, 0.4995, 0.0521], ["Ga", 0.9998, 0.8332, 0.0531], ["Ga", 0.0005, 0.334, 0.0524], ["N", 0.0, 0.5, 0.0655], ["N", 0.1667, 0.8333, 0.0655], ["N", 0.0, 0.0, 0.0655], ["N", 0.1667, 0.3333, 0.0655], ["N", 0.3333, 0.6667, 0.0655], ["N", 0.3333, 0.1667, 0.0655], ["N", 0.5, 0.5, 0.0655], ["N", 0.6667, 0.8333, 0.0655], ["N", 0.5, 0.0, 0.0655], ["N", 0.6667, 0.3333, 0.0655], ["N", 0.8333, 0.6667, 0.0655], ["N", 0.8333, 0.1667, 0.0655], ["Ga", 0.0, 0.5, 0.1051], ["Ga", 0.1667, 0.8333, 0.1051], ["Ga", 0.0, 0.0, 0.1051], ["Ga", 0.1667, 0.3333, 0.1051], ["Ga", 0.3333, 0.6667, 0.1051], ["Ga", 0.3333, 0.1667, 0.1051], ["Ga", 0.5, 0.5, 0.1051], ["Ga", 0.6667, 0.8333, 0.1051], ["Ga", 0.5, 0.0, 0.1051], ["Ga", 0.6667, 0.3333, 0.1051], ["Ga", 0.8333, 0.6667, 0.1051], ["Ga", 0.8333, 0.1667, 0.1051], ["N", 0.1667, 0.6667, 0.1181], ["N", 0.3333, 1.0, 0.1181], ["N", 0.1667, 0.1667, 0.1181], ["N", 0.3333, 0.5, 0.1181], ["N", 0.5, 0.8333, 0.1181], ["N", 0.5, 0.3333, 0.1181], ["N", 0.6667, 0.6667, 0.1181], ["N", 0.8333, 1.0, 0.1181], ["N", 0.6667, 0.1667, 0.1181], ["N", 0.8333, 0.5, 0.1181], ["N", 0.0, 0.8333, 0.1181], ["N", 1.0, 0.3333, 0.1181], ["Ga", 0.1667, 0.6667, 0.1577], ["Ga", 0.3333, 1.0, 0.1577], ["Ga", 0.1667, 0.1667, 0.1577], ["Ga", 0.3333, 0.5, 0.1577], ["Ga", 0.5, 0.8333, 0.1577], ["Ga", 0.5, 0.3333, 0.1577], ["Ga", 0.6667, 0.6667, 0.1577], ["Ga", 0.8333, 1.0, 0.1577], ["Ga", 0.6667, 0.1667, 0.1577], ["Ga", 0.8333, 0.5, 0.1577], ["Ga", 0.0, 0.8333, 0.1577], ["Ga", 1.0, 0.3333, 0.1577], ["N", 0.0, 0.5, 0.1706], ["N", 0.1667, 0.8333, 0.1706], ["N", 0.0, 0.0, 0.1706], ["N", 0.1667, 0.3333, 0.1706], ["N", 0.3333, 0.6667, 0.1706], ["N", 0.3333, 0.1667, 0.1706], ["N", 0.5, 0.5, 0.1706], ["N", 0.6667, 0.8333, 0.1706], ["N", 0.5, 0.0, 0.1706], ["N", 0.6667, 0.3333, 0.1706], ["N", 0.8333, 0.6667, 0.1706], ["N", 0.8333, 0.1667, 0.1706], ["Ga", 0.0, 0.5, 0.2102], ["Ga", 0.1667, 0.8333, 0.2102], ["Ga", 0.0, 0.0, 0.2102], ["Ga", 0.1667, 0.3333, 0.2102], ["Ga", 0.3333, 0.6667, 0.2102], ["Ga", 0.3333, 0.1667, 0.2102], ["Ga", 0.5, 0.5, 0.2102], ["Ga", 0.6667, 0.8333, 0.2102], ["Ga", 0.5, 0.0, 0.2102], ["Ga", 0.6667, 0.3333, 0.2102], ["Ga", 0.8333, 0.6667, 0.2102], ["Ga", 0.8333, 0.1667, 0.2102], ["N", 0.1667, 0.6667, 0.2232], ["N", 0.3333, 1.0, 0.2232], ["N", 0.1667, 0.1667, 0.2232], ["N", 0.3333, 0.5, 0.2232], ["N", 0.5, 0.8333, 0.2232], ["N", 0.5, 0.3333, 0.2232], ["N", 0.6667, 0.6667, 0.2232], ["N", 0.8333, 1.0, 0.2232], ["N", 0.6667, 0.1667, 0.2232], ["N", 0.8333, 0.5, 0.2232], ["N", 0.0, 0.8333, 0.2232], ["N", 1.0, 0.3333, 0.2232], ["H", 0.3333, 1.0, 0.2438], ["H", 0.1667, 0.1667, 0.2438], ["H", 0.3333, 0.5, 0.2438], ["H", 0.5, 0.8333, 0.2438], ["H", 0.6667, 0.6667, 0.2438], ["H", 0.6667, 0.1667, 0.2438], ["H", 0.8333, 0.5, 0.2438], ["H", 0.0, 0.8333, 0.2438], ["H", 1.0, 0.3333, 0.2438], ["Ge", 0.1023, 0.9385, 0.6222], ["O", 0.3315, 0.513, 0.651], ["Zn", 0.213, 0.0436, 0.788], ["O", 0.4929, 0.6443, 0.7378], ["O", 0.6669, 0.3344, 0.6045], ["O", 0.9027, 0.72, 0.6933], ["O", 0.3006, 0.2391, 0.7847], ["O", 0.1954, 0.2565, 0.8774], ["O", 0.5977, 0.1276, 0.8391], ["O", 0.0632, 0.2646, 0.7966], ["O", 0.0264, 0.8825, 0.7892], ["O", 0.1436, 0.6127, 0.6609], ["Ge", 0.9343, 0.884, 0.7068], ["O", 0.8797, 0.6616, 0.8832], ["O", 0.5116, 0.1424, 0.6517], ["Ge", 0.998, 0.3261, 0.945], ["Ge", 0.4097, 0.9251, 0.7783], ["Ge", 0.5499, 0.6816, 0.8959], ["O", 0.8608, 0.1713, 0.6101], ["Ge", 0.6828, 0.5697, 0.9411], ["O", 0.7683, 0.1005, 0.6693], ["O", 0.8341, 0.7328, 0.8341], ["O", 0.5394, 0.4958, 0.9619], ["O", 0.2213, 0.8967, 0.6957], ["O", 0.0552, 0.0301, 0.6884], ["Ge", 0.1738, 0.6049, 0.9341], ["O", 0.2275, 0.0148, 0.6474], ["Ge", 0.776, 0.748, 0.6247], ["O", 0.2956, 0.7509, 0.7865], ["O", 0.8795, 0.3045, 0.9173], ["O", 0.0357, 0.5055, 0.7989], ["O", 0.651, 0.2596, 0.6996], ["Ge", 0.2178, 0.044, 0.6814], ["Ge", 0.2178, 0.2801, 0.8093], ["O", 0.4966, 0.9811, 0.9613], ["O", 0.3483, 0.9748, 0.7493], ["Ge", 0.7221, 0.5868, 0.6743], ["O", 0.8527, 0.0042, 0.7648], ["O", 0.3481, 0.1324, 0.9621], ["O", 0.4168, 0.5081, 0.8913], ["Ge", 0.9468, 0.3238, 0.8026], ["O", 0.7612, 0.8436, 0.7126], ["O", 0.5119, 0.9684, 0.7002], ["O", 0.8585, 0.5822, 0.653], ["Ge", 0.2003, 0.1198, 0.8598], ["O", 0.0659, 0.6717, 0.8481], ["O", 0.2, 0.5137, 0.7552], ["Ge", 0.3185, 0.5881, 0.7281], ["O", 0.3494, 0.8652, 0.858], ["O", 0.2229, 0.5564, 0.8643], ["O", 0.8066, 0.2377, 0.7803], ["Ge", 0.4153, 0.0284, 0.8414], ["O", 0.1296, 0.3066, 0.9624], ["Ge", 0.8845, 0.6189, 0.8489], ["O", 0.628, 0.8156, 0.9639], ["O", 0.8344, 0.6852, 0.9625], ["Ge", 0.3373, 0.5043, 0.616], ["O", 0.3757, 0.1822, 0.6042], ["Ge", 0.283, 0.4365, 0.867], ["Ge", 0.7639, 0.8339, 0.8489], ["Ge", 0.9635, 0.8433, 0.888], ["O", 0.3707, 0.1485, 0.8545], ["O", 0.0317, 0.9015, 0.7357], ["O", 0.31, 0.6461, 0.6043], ["O", 0.7708, 0.1329, 0.7274], ["Ge", 0.6634, 0.6791, 0.7295], ["O", 0.7766, 0.4601, 0.832], ["Ge", 0.502, 0.1481, 0.9503], ["O", 0.8506, 0.198, 0.9636], ["O", 0.3673, 0.0068, 0.8055], ["O", 0.1529, 0.825, 0.6058], ["O", 0.5596, 0.1693, 0.9171], ["Ge", 0.755, 0.0827, 0.7614], ["O", 0.4965, 0.7927, 0.9126], ["Ge", 0.7399, 0.2956, 0.8462], ["O", 0.1281, 0.8037, 0.9645], ["Zn", 0.1613, 0.6639, 0.6216], ["O", 0.6785, 0.6823, 0.9166], ["O", 0.8091, 0.3403, 0.6466], ["O", 0.9779, 0.5173, 0.6054], ["Zn", 0.9078, 0.967, 0.798], ["O", 0.1932, 0.3546, 0.6039], ["O", 0.0839, 0.0445, 0.5999], ["Ge", 0.1406, 0.6126, 0.7729], ["O", 0.0346, 0.5074, 0.9602], ["Ge", 0.6815, 0.1171, 0.6976], ["O", 0.594, 0.7364, 0.8627], ["O", 0.0333, 0.6663, 0.7565], ["Ge", 0.5322, 0.2629, 0.6767], ["O", 0.1208, 0.9471, 0.8705], ["O", 0.3154, 0.417, 0.8323], ["O", 0.2333, 0.4708, 0.7017], ["Ge", 0.7322, 0.3179, 0.9132], ["O", 0.5201, 0.0253, 0.604], ["O", 0.7719, 0.6815, 0.7568], ["Ge", 0.1786, 0.473, 0.6685], ["O", 0.0405, 0.3104, 0.6591], ["O", 0.6453, 0.2866, 0.9654], ["Ge", 0.8713, 0.2248, 0.6436], ["Ge", 0.9575, 0.7727, 0.7607], ["O", 0.8866, 0.2856, 0.8362], ["O", 0.5926, 0.4202, 0.6604], ["Ge", 0.5116, 0.1655, 0.6172], ["Ge", 0.2047, 0.7034, 0.87], ["O", 0.8586, 0.9127, 0.8791], ["O", 0.7308, 0.3444, 0.8787], ["O", 0.6375, 0.5484, 0.7064], ["O", 0.9444, 0.847, 0.6393], ["O", 0.1429, 0.449, 0.9207], ["Zn", 0.034, 0.6803, 0.6768], ["O", 0.7803, 0.9483, 0.8246], ["O", 0.3261, 0.6932, 0.9584], ["O", 0.7951, 0.6189, 0.6045], ["O", 0.7444, 0.4726, 0.9254], ["O", 0.6794, 0.6928, 0.6545], ["Ge", 0.3546, 0.905, 0.7169], ["Ge", 0.5004, 0.8289, 0.947], ["O", 0.5782, 0.9648, 0.7721], ["O", 0.4969, 0.5361, 0.6035], ["O", 0.2916, 0.7288, 0.722], ["O", 0.1915, 0.718, 0.9067], ["O", 0.99, 0.9799, 0.9655], ["Ge", 0.8195, 0.4696, 0.6239], ["Ge", 0.0028, 0.8429, 0.953], ["O", 0.733, 0.8429, 0.6036], ["O", 0.0314, 0.8723, 0.9196], ["O", 0.1328, 0.1137, 0.8272], ["O", 0.365, 0.1958, 0.6922]]}, "definitions": "The barrier for holes is the channel's valence edge less the insulator's, and that for electrons is the insulator's conduction edge less the channel's. By our own rule, the glass's valence edge passes over one filled level for every 20 anions, which in oxides usually puts it 0.2 to 0.7 eV under the highest, and with nitrogen can put it further. Its conduction edge passes over up to as many empty levels that are spread over fewer than ten atoms.", "run_times": ["r²SCAN and HSE06 on the channel's crystal (4 atoms): 11 s on 16 vCPUs (Intel Xeon).", "melt, quench and vibrations of the glass with PET-MAD, 6 runs (116 atoms): 1,964 to 2,611 s each on 4 vCPUs (AMD EPYC).", "r²SCAN relaxation of the glass in the DFT code, 6 runs (116 atoms): 251 to 923 s each on 16 vCPUs (Intel Xeon).", "levels of the glass in the DFT code, once with HSE06 and twice with dielectric-dependent PBE0, 6 runs (116 atoms): 713 to 1,367 s each on 16 vCPUs (Intel Xeon).", "melt and quench of the insulator on the channel with PET-MAD, 10 runs (296 atoms): 605 to 1,710 s each on 16 vCPUs (AMD EPYC, Intel Xeon).", "r²SCAN relaxation of the stack in the DFT code, 10 runs (386 atoms): 270 to 1,514 s each on 16 vCPUs (Intel Xeon)."]}